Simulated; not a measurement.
{"formula": "Mg14NiFeO16", "space_group": "Pmmm", "property": "altermagnetism and spin splitting", "method": {"name": "r²SCAN+U (U = 2.4 eV on Ni and 2.5 eV on Fe)", "program": "dft", "known_error": "Its classing of a given order agreed with a second analysis for all 137 antiferromagnets in our tests, so it is as sure as the calculated order and structure."}, "notes": ["In the calculated order, spins are opposed in all of the Fe–Fe pairs at 4.20 Å and in all of the Ni–Ni pairs at 4.20 Å. The real crystal's pattern can be another.", "The remaining notes are on the crystal's structure and ground state.", "In our tests on oxides, the gap in r²SCAN with a U missed measured ones by 0.5 eV on average, and was about as often too wide as too narrow.", "r²SCAN+U can choose the wrong magnetic order, or give one to a crystal that really has none."], "caution": "The crystal's structure or ground state is in some doubt; see the notes after the results.", "structure": {"cell": {"a": 4.197, "b": 8.441, "c": 8.437}, "sites": [["Mg", "1a", 0, 0, 0], ["Mg", "1e", 0, 0.5, 0], ["Mg", "2o", 0.5, 0.2494, 0], ["Mg", "2p", 0.5, 0.2463, 0.5], ["Mg", "2s", 0.5, 0, 0.2509], ["Mg", "2t", 0.5, 0.5, 0.2477], ["Mg", "4u", 0, 0.2495, 0.2508], ["Ni", "1c", 0, 0, 0.5], ["Fe", "1g", 0, 0.5, 0.5], ["O", "1b", 0.5, 0, 0], ["O", "1d", 0.5, 0, 0.5], ["O", "1f", 0.5, 0.5, 0], ["O", "1h", 0.5, 0.5, 0.5], ["O", "2m", 0, 0.2491, 0], ["O", "2n", 0, 0.2452, 0.5], ["O", "2q", 0, 0, 0.2484], ["O", "2r", 0, 0.5, 0.2443], ["O", "4v", 0.5, 0.2502, 0.251]], "relaxed_in": "r²SCAN+U (U = 2.4 eV on Ni and 2.5 eV on Fe)", "starting_structure": "a calculated one from the Materials Project"}, "values": {"is_altermagnet": false, "largest_spin_moment_within_a_sphere_μB": 3.41}, "ground_state": {"method": "r²SCAN+U", "program": "dft", "energy_above_hull_meV_per_atom": 9, "magnetic_order": "antiferromagnetic"}, "notes_on_the_results": {"notes": ["It isn't an altermagnet, since a translation takes one spin's atoms to the other's, which makes the two spins' bands the same at every k-point. None of the orders that were searched is one.", "The remaining notes are on the crystal's structure and ground state.", "The lowest calculated mixture of competing phases rests on the fitted energy of Ni, with which that metal's compounds are usually off by 0.1 eV for each of its atoms, and seldom by over 0.3. Alloys and other metal-rich compounds of Ni are left out in r²SCAN+U, and one of them might lower the mixture."]}}